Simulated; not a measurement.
{"formula": "KPdPaTe3", "space_group": "Cmcm", "property": "electric field gradients and quadrupole couplings", "method": {"name": "r²SCAN+rVV10", "program": "dft", "known_error": "In our tests on 74 crystals, 83 quadrupole couplings of various elements lay typically 10% from the measured ones, and within 25% four times in five, though small ones can be far off."}, "notes": ["The gradients are for atoms at rest. Vzz is the tensor's principal value of largest size. A coupling is the size of eQVzz/h, for the isotope's tabulated quadrupole moment Q (Stone, IAEA, INDC(NDS)-0833, 2021). A site's number counts its element's sites in the structure's order.", "Spin–orbit coupling is left out, which can move the gradients at and beside Pa and Te. In our tests it moved some heavy elements' by next to nothing, and Bi's in Bi₂Se₃ by over half.", "The remaining notes are on the crystal's structure and ground state.", "Few compounds of Pa have been made, so a missing competing phase is likelier than usual.", "The ground state's two gaps alone don't show whether spin–orbit coupling has inverted the bands.", "Without spin–orbit coupling, a narrow gap in r²SCAN+rVV10 of a compound of Sb, Te, Hg or Tl can be too wide as well as too narrow.", "With spin–orbit coupling a gap in r²SCAN+rVV10 is usually too narrow, unless the bands are inverted, so it needn't be nearer the real one than the gap without."], "caution": "Some of these results are doubtful; see the notes after them.", "values": {"sites": {"K": {"Vzz_1e21_V_per_m2": -0.26, "asymmetry": 0.81, "Vzz_axis": "along b", "isotope": "39K", "quadrupole_coupling_size_MHz": 0.377, "highest_NQR_line_MHz": 0.208}, "Pd": {"Vzz_1e21_V_per_m2": null}, "Pa": {"Vzz_1e21_V_per_m2": null}, "Te1": {"Vzz_1e21_V_per_m2": 13.9, "asymmetry": 0.6}, "Te2": {"Vzz_1e21_V_per_m2": 14.0, "asymmetry": 0.18}}}, "structure": {"cell": {"a": 4.3, "b": 15.458, "c": 11.052}, "sites": [["K", "4c", 0, 0.2476, 0.25], ["Pd", "4c", 0, 0.5305, 0.25], ["Pa", "4a", 0, 0, 0], ["Te", "4c", 0, 0.9255, 0.25], ["Te", "8f", 0, 0.3663, 0.5541]], "relaxed_in": "r²SCAN+rVV10", "starting_structure": "a calculated one from the Alexandria database"}, "ground_state": {"method": "r²SCAN+rVV10", "program": "dft", "energy_above_hull_meV_per_atom": 0, "magnetic_order": "none"}, "notes_on_the_results": {"notes": ["In 10²¹ V/m², Vzz comes out as −1.7 (asymmetry 0.57) at Pd. That isn't given as a value, since it's what is left of large parts that cancel, on which our codes have disagreed.", "In 10²¹ V/m², Vzz comes out as +11.9 (asymmetry 0.56) at Pa. That isn't given as a value, since the f shell may be partly filled, and this calculation can't be relied on for which of its orbitals are filled.", "Where the asymmetry is near 1, Vzz's sign and axis say little."]}, "run_times": {"this_property": ["r²SCAN+rVV10 single point with electric field gradients (12 atoms, 120 k-points): 81 s on 4 vCPUs (Intel Xeon)."]}}